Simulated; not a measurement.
{"formula": "Mn5(HAsO4)2(AsO4)2·10H2O", "space_group": "P-1", "property": "magnetic ground state among collinear orders", "method": {"name": "r²SCAN+U (U = 1.7 eV on Mn)", "program": "dft", "known_error": "On oxides and halides with a U in our tests, it told rightly whether a magnet has a net moment or is an antiferromagnet in 158 of 184, missed measured ordered moments by 0.3 μB on average, and gave an order to 10 of 11 that really have none. Its competing phases and elements may have used any of our builds. Put on one zero, their energies agreed within 0.13 meV per atom in nine of ten, but about one magnetic run in fifty ended in another state."}, "notes": ["The moments are spins alone, and a site's is that within a sphere whose radius is about 0.4 of its atom's shortest bond.", "A label such as Mn1 counts that element's sites, in the structure's order.", "In our tests on oxides of divalent Mn or Ni, the gap in r²SCAN with a U was mostly too narrow, by up to 1.8 eV."], "caution": "Some of these results are doubtful; see the notes after them.", "structure": {"cell": {"a": 6.781, "b": 7.882, "c": 10.698, "alpha": 81.27, "beta": 81.46, "gamma": 84.21}, "sites": [["Mn", "1a", 0, 0, 0], ["Mn", "2i", 0.1086, 0.6373, 0.5687], ["Mn", "2i", 0.3999, 0.9171, 0.406], ["H", "2i", 0.1062, 0.339, 0.7679], ["H", "2i", 0.0979, 0.4659, 0.1309], ["H", "2i", 0.1272, 0.7614, 0.8522], ["H", "2i", 0.1902, 0.652, 0.979], ["H", "2i", 0.2078, 0.1897, 0.2954], ["H", "2i", 0.2621, 0.472, 0.7746], ["H", "2i", 0.2666, 0.2117, 0.0624], ["H", "2i", 0.3275, 0.4727, 0.1209], ["H", "2i", 0.3562, 0.0199, 0.0996], ["H", "2i", 0.3742, 0.1311, 0.8151], ["H", "2i", 0.4708, 0.727, 0.2156], ["As", "2i", 0.0792, 0.0388, 0.6663], ["As", "2i", 0.4016, 0.3763, 0.3627], ["O", "2i", 0.0227, 0.8291, 0.7013], ["O", "2i", 0.0948, 0.1195, 0.8019], ["O", "2i", 0.1036, 0.8475, 0.4105], ["O", "2i", 0.1248, 0.464, 0.7563], ["O", "2i", 0.167, 0.7695, 0.9351], ["O", "2i", 0.1801, 0.4428, 0.4403], ["O", "2i", 0.2221, 0.4496, 0.073], ["O", "2i", 0.271, 0.0934, 0.0443], ["O", "2i", 0.302, 0.0494, 0.572], ["O", "2i", 0.3555, 0.189, 0.3036], ["O", "2i", 0.4217, 0.6816, 0.5412], ["O", "2i", 0.4842, 0.8518, 0.2136], ["O", "2i", 0.4826, 0.5116, 0.2335]], "relaxed_in": "r²SCAN+U (U = 1.7 eV on Mn)", "starting_structure": "a measured one from the Crystallography Open Database"}, "values": {"magnetic_order": "ferrimagnetic", "kind_of_order_is_decided_in_this_method": false, "net_moment_μB_per_formula_unit": 5.0, "magnetisation_T": 0.1, "site_moments_μB": {"Mn1": 4.31, "Mn2": [4.25, -4.25], "Mn3": [4.22, -4.22]}, "list_of_orders": [{"order": "spins opposed in all of the Mn3–Mn3 pairs at 3.12 Å, none of the Mn2–Mn2 pairs at 3.35 Å, all of the Mn2–Mn3 pairs at 4.68 Å and all of the Mn1–Mn3 pairs at 5.36 Å", "energy_meV_per_magnetic_atom": -5.7}, {"order": "spins opposed in all of the Mn3–Mn3 pairs at 3.12 Å, all of the Mn2–Mn2 pairs at 3.35 Å, none of the Mn2–Mn3 pairs at 4.68 Å and none of the Mn1–Mn3 pairs at 5.36 Å", "energy_meV_per_magnetic_atom": -5.5}, {"order": "the ground state's order (spins opposed in all of the Mn3–Mn3 pairs at 3.12 Å, all of the Mn2–Mn2 pairs at 3.35 Å, none of the Mn2–Mn3 pairs at 4.68 Å and half of the Mn1–Mn3 pairs at 5.36 Å)", "energy_meV_per_magnetic_atom": -5.4}, {"order": "parallel spins", "energy_meV_per_magnetic_atom": 0}]}, "ground_state": {"method": "r²SCAN+U", "program": "dft", "energy_above_hull_meV_per_atom": 1}, "notes_on_the_results": {"notes": ["By their coarse meshes of k-points, the list's energies can be several meV off.", "The magnetic order is undecided, since the lowest states are too close to rank with confidence. One of them has opposed spins and no net moment, and the values are for another. Spins are opposed in all of the Mn3–Mn3 pairs at 3.09 Å and in all of the Mn2–Mn3 pairs at 3.24 Å.", "No state is clearly lower than this one, of those found from 36 collinear starts. The list's distances and energies, per Mn, are from rougher runs with fewer k-points, on the structure relaxed from parallel spins. With the two compared states relaxed and with the full k-points, this state lies 5.8 meV per Mn below parallel spins. The gap depends on the order: in r²SCAN+U and on the same k-points, another state, with opposed spins and no net moment, has a gap that is 0.14 eV wider. The list leaves out further states, from −5.2 up."]}}